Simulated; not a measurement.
{"formula": "LaNdOs2P2O2", "space_group": "P4mm", "property": "band gap", "method": {"name": "HSE06, without phonons or spin–orbit coupling", "program": "our DFT code", "known_error": "In our tests HSE06 closed several narrow gaps, of up to 0.3 eV, and an optical one of 0.75 eV. A zero can also be false where the real crystal has a lower symmetry."}, "notes": ["The calculation keeps the crystal's symmetry, so it could miss a gap that needs orbitals or charges to order, or atoms to pair.", "The remaining notes are on the crystal's structure and ground state.", "Nd is calculated as trivalent, with its 4f electrons held in the core, so their moment and levels are left out. Its PAW file is pslibrary's, regenerated with an added f projector that was set by agreement with VASP.", "The ground state's values with spin–orbit coupling are our DFT code's without it, plus the changes that VASP finds in r²SCAN, since our DFT code can't add it with our PAW files that hold 4f electrons in the core."], "structure": {"cell": {"a": 4.043, "c": 8.404}, "sites": [["La", "1a", 0, 0, 0], ["Nd", "1b", 0.5, 0.5, 0.2862], ["Os", "2c", 0.5, 0, 0.6381], ["P", "1a", 0, 0, 0.4986], ["P", "1b", 0.5, 0.5, 0.7792], ["O", "2c", 0.5, 0, 0.1459]], "relaxed_in": "r²SCAN", "starting_structure": "a calculated one from the Open Quantum Materials Database"}, "values": {"band_gap_eV": 0.0}, "ground_state": {"method": "r²SCAN", "program": "our DFT code", "energy_above_hull_meV_per_atom": 0, "band_gap_eV": 0.0, "band_gap_with_spin_orbit_eV": 0.0, "magnetic_order_without_4f_moments": "none"}, "run_times": {"this_property": ["Our DFT code, HSE06 single point with band energies (8 atoms, 128 k-points, bands at 2 k-points): 86 s on 16 vCPUs (Intel Xeon).", "Our DFT code, HSE06 single point (8 atoms, 128 k-points): 27 s on 16 vCPUs (Intel Xeon).", "Together these used 30 vCPU-minutes."]}}